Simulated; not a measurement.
{"series": "Ions by the loss of X from LuX2, in the gas", "what_changes": "the ligand X", "about": "These values are gathered from the members' own records, and the series may have further members that aren't given here. A pair of members is compared in the methods that have both. The methods disagree on it if two put it in opposite orders, each by more than any stated margin, and it's otherwise too close to tell if one is within that margin. Signs are counted likewise. A percentage is null where the mean size is within the margin. Agreement between methods doesn't show that they're right.", "quantities": [{"quantity": "the threshold at 0 K of dissociative attachment, with the electron on what is lost, in eV", "methods_and_checks": ["A threshold is the least energy that an electron has to bring for the parts at rest, with no barrier or resonance calculated, and a negative one means that the step gives out energy. Single points in PySCF, in a triple-zeta basis with diffuse functions (quadruple zeta for CCSD(T)), on ωB97X-D3(BJ) structures, with a shared spin–orbit shift and, unless the value is vertical, zero-point energy. A member may never have been made. Each ion has the lowest form that any start reached. Other isomers weren't searched for, and may lie lower. Thresholds of attachment aren't checked against measurements."], "members": [{"member": "e⁻ + LuH2 → LuH + H⁻ (X = H)", "ωB97M-V": 1.45, "PBE0-D3(BJ)": 1.74, "r²SCAN-D4": 1.91, "B2GP-PLYP-D3(BJ)": 1.65, "CCSD(T)": 1.44}, {"member": "e⁻ + LuMe2 → LuMe + CH3⁻ (X = Me)", "ωB97M-V": 2.0, "PBE0-D3(BJ)": 2.27, "r²SCAN-D4": 2.45, "B2GP-PLYP-D3(BJ)": 2.05, "CCSD(T)": 1.91}, {"member": "e⁻ + LuF2 → LuF + F⁻ (X = F)", "ωB97M-V": 2.31, "PBE0-D3(BJ)": 2.58, "r²SCAN-D4": 2.9, "B2GP-PLYP-D3(BJ)": 2.41, "CCSD(T)": 2.37}, {"member": "e⁻ + LuCl2 → LuCl + Cl⁻ (X = Cl)", "ωB97M-V": 0.75, "PBE0-D3(BJ)": 1.03, "r²SCAN-D4": 1.29, "B2GP-PLYP-D3(BJ)": 0.86, "CCSD(T)": 0.81}, {"member": "e⁻ + LuBr2 → LuBr + Br⁻ (X = Br)", "ωB97M-V": 0.41, "PBE0-D3(BJ)": 0.68, "r²SCAN-D4": 0.93, "B2GP-PLYP-D3(BJ)": 0.52, "CCSD(T)": 0.46}, {"member": "e⁻ + LuI2 → LuI + I⁻ (X = I)", "ωB97M-V": -0.02, "PBE0-D3(BJ)": 0.25, "r²SCAN-D4": 0.47, "B2GP-PLYP-D3(BJ)": 0.09, "CCSD(T)": 0.03}, {"member": "e⁻ + Lu(OH)2 → Lu(OH) + OH⁻ (X = OH, hydroxo)", "ωB97M-V": 2.66, "PBE0-D3(BJ)": 2.92, "r²SCAN-D4": 3.18, "B2GP-PLYP-D3(BJ)": 2.74, "CCSD(T)": 2.65}], "agreement": {"margin": 0.05, "all methods": {"on_each_member's_sign": {"agree": 6, "disagree": 0, "too_close_to_tell": 1}, "on_each_pair's_order": {"agree": 21, "disagree": 0}}, "PBE0-D3(BJ) against ωB97M-V": {"on_each_member's_sign": {"agree": 6, "disagree": 0, "too_close_to_tell": 1}, "on_each_pair's_order": {"agree": 21, "disagree": 0}, "mean_difference": 0.273, "mean_absolute_difference_as_percent_of_the_mean_size": 19.9, "mean_absolute_difference_in_changes_between_members_as_percent_of_their_mean_size": 0.8}, "r²SCAN-D4 against ωB97M-V": {"on_each_member's_sign": {"agree": 6, "disagree": 0, "too_close_to_tell": 1}, "on_each_pair's_order": {"agree": 21, "disagree": 0}, "mean_difference": 0.51, "mean_absolute_difference_as_percent_of_the_mean_size": 37.2, "mean_absolute_difference_in_changes_between_members_as_percent_of_their_mean_size": 4.7}, "B2GP-PLYP-D3(BJ) against ωB97M-V": {"on_each_member's_sign": {"agree": 6, "disagree": 0, "too_close_to_tell": 1}, "on_each_pair's_order": {"agree": 21, "disagree": 0}, "mean_difference": 0.109, "mean_absolute_difference_as_percent_of_the_mean_size": 7.9, "mean_absolute_difference_in_changes_between_members_as_percent_of_their_mean_size": 4.0}, "CCSD(T) against ωB97M-V": {"on_each_member's_sign": {"agree": 6, "disagree": 0, "too_close_to_tell": 1}, "on_each_pair's_order": {"agree": 21, "disagree": 0}, "mean_difference": 0.0157, "mean_absolute_difference_as_percent_of_the_mean_size": 3.4, "mean_absolute_difference_in_changes_between_members_as_percent_of_their_mean_size": 5.0}}}, {"quantity": "the threshold at 0 K of dissociative ionisation, in eV", "methods_and_checks": ["A threshold is the least energy that an electron has to bring for the parts at rest, with no barrier or resonance calculated, and a negative one means that the step gives out energy. Single points in PySCF, in a triple-zeta basis with diffuse functions (quadruple zeta for CCSD(T)), on ωB97X-D3(BJ) structures, with a shared spin–orbit shift and, unless the value is vertical, zero-point energy. A member may never have been made. Each ion has the lowest form that any start reached. Other isomers weren't searched for, and may lie lower. The check that follows covers only the members that are marked as within it. On 16 measured thresholds of dissociative ionisation (of halomethanes, three hydrides and three carbonyls), ωB97M-V is off by a mean of 0.25 eV (2.1%), which passes the limit of 3% that was set beforehand, as do its trends."], "members": [{"member": "e⁻ + LuH2 → LuH⁺ + H + 2 e⁻ (X = H)", "ωB97M-V": 9.01, "PBE0-D3(BJ)": 8.92, "r²SCAN-D4": 9.09, "B2GP-PLYP-D3(BJ)": 8.76, "CCSD(T)": 8.89}, {"member": "e⁻ + LuMe2 → LuMe⁺ + CH3 + 2 e⁻ (X = Me)", "ωB97M-V": 8.65, "PBE0-D3(BJ)": 8.57, "r²SCAN-D4": 8.59, "B2GP-PLYP-D3(BJ)": 8.43, "CCSD(T)": 8.52}, {"member": "e⁻ + LuF2 → LuF⁺ + F + 2 e⁻ (X = F)", "ωB97M-V": 12.92, "PBE0-D3(BJ)": 12.84, "r²SCAN-D4": 13.08, "B2GP-PLYP-D3(BJ)": 12.84, "CCSD(T)": 12.84}, {"member": "e⁻ + LuCl2 → LuCl⁺ + Cl + 2 e⁻ (X = Cl)", "ωB97M-V": 11.57, "PBE0-D3(BJ)": 11.51, "r²SCAN-D4": 11.68, "B2GP-PLYP-D3(BJ)": 11.4, "CCSD(T)": 11.46}, {"member": "e⁻ + LuBr2 → LuBr⁺ + Br + 2 e⁻ (X = Br)", "ωB97M-V": 10.83, "PBE0-D3(BJ)": 10.85, "r²SCAN-D4": 11.01, "B2GP-PLYP-D3(BJ)": 10.73, "CCSD(T)": 10.81}, {"member": "e⁻ + LuI2 → LuI⁺ + I + 2 e⁻ (X = I)", "ωB97M-V": 10.03, "PBE0-D3(BJ)": 10.04, "r²SCAN-D4": 10.15, "B2GP-PLYP-D3(BJ)": 9.89, "CCSD(T)": 9.98}, {"member": "e⁻ + Lu(OH)2 → Lu(OH)⁺ + OH + 2 e⁻ (X = OH, hydroxo)", "ωB97M-V": 11.13, "PBE0-D3(BJ)": 11.02, "r²SCAN-D4": 11.19, "B2GP-PLYP-D3(BJ)": 11.06, "CCSD(T)": 11.09}], "agreement": {"margin": 0.05, "all methods": {"on_each_member's_sign": {"agree": 7, "disagree": 0}, "on_each_pair's_order": {"agree": 21, "disagree": 0}}, "PBE0-D3(BJ) against ωB97M-V": {"on_each_member's_sign": {"agree": 7, "disagree": 0}, "on_each_pair's_order": {"agree": 21, "disagree": 0}, "mean_difference": -0.0557, "mean_absolute_difference_as_percent_of_the_mean_size": 0.6, "mean_absolute_difference_in_changes_between_members_as_percent_of_their_mean_size": 3.2}, "r²SCAN-D4 against ωB97M-V": {"on_each_member's_sign": {"agree": 7, "disagree": 0}, "on_each_pair's_order": {"agree": 21, "disagree": 0}, "mean_difference": 0.0929, "mean_absolute_difference_as_percent_of_the_mean_size": 1.0, "mean_absolute_difference_in_changes_between_members_as_percent_of_their_mean_size": 5.0}, "B2GP-PLYP-D3(BJ) against ωB97M-V": {"on_each_member's_sign": {"agree": 7, "disagree": 0}, "on_each_pair's_order": {"agree": 21, "disagree": 0}, "mean_difference": -0.147, "mean_absolute_difference_as_percent_of_the_mean_size": 1.4, "mean_absolute_difference_in_changes_between_members_as_percent_of_their_mean_size": 4.7}, "CCSD(T) against ωB97M-V": {"on_each_member's_sign": {"agree": 7, "disagree": 0}, "on_each_pair's_order": {"agree": 21, "disagree": 0}, "mean_difference": -0.0786, "mean_absolute_difference_as_percent_of_the_mean_size": 0.7, "mean_absolute_difference_in_changes_between_members_as_percent_of_their_mean_size": 2.9}}}, {"quantity": "the threshold at 0 K of dissociative attachment, with the electron on what remains, in eV", "methods_and_checks": ["A threshold is the least energy that an electron has to bring for the parts at rest, with no barrier or resonance calculated, and a negative one means that the step gives out energy. Single points in PySCF, in a triple-zeta basis with diffuse functions (quadruple zeta for CCSD(T)), on ωB97X-D3(BJ) structures, with a shared spin–orbit shift and, unless the value is vertical, zero-point energy. A member may never have been made. Each ion has the lowest form that any start reached. Other isomers weren't searched for, and may lie lower. Thresholds of attachment aren't checked against measurements."], "members": [{"member": "e⁻ + LuCl2 → LuCl⁻ + Cl (X = Cl)", "ωB97M-V": 4.15, "PBE0-D3(BJ)": 4.11, "r²SCAN-D4": 4.3, "B2GP-PLYP-D3(BJ)": 4.15, "CCSD(T)": 3.95}, {"member": "e⁻ + LuBr2 → LuBr⁻ + Br (X = Br)", "ωB97M-V": 3.4, "PBE0-D3(BJ)": 3.44, "r²SCAN-D4": 3.63, "B2GP-PLYP-D3(BJ)": 3.47, "CCSD(T)": 3.27}, {"member": "e⁻ + LuI2 → LuI⁻ + I (X = I)", "note": "The spin–orbit shift, which is only rough for a transition metal's ions, is 0.40 eV for this value.", "ωB97M-V": 2.6, "PBE0-D3(BJ)": 2.66, "r²SCAN-D4": 2.77, "B2GP-PLYP-D3(BJ)": 2.67, "CCSD(T)": 2.47}], "agreement": {"margin": 0.05, "all methods": {"on_each_member's_sign": {"agree": 3, "disagree": 0}, "on_each_pair's_order": {"agree": 3, "disagree": 0}}, "PBE0-D3(BJ) against ωB97M-V": {"on_each_member's_sign": {"agree": 3, "disagree": 0}, "on_each_pair's_order": {"agree": 3, "disagree": 0}, "mean_difference": 0.02, "mean_absolute_difference_as_percent_of_the_mean_size": 1.4, "mean_absolute_difference_in_changes_between_members_as_percent_of_their_mean_size": 6.5}, "r²SCAN-D4 against ωB97M-V": {"on_each_member's_sign": {"agree": 3, "disagree": 0}, "on_each_pair's_order": {"agree": 3, "disagree": 0}, "mean_difference": 0.183, "mean_absolute_difference_as_percent_of_the_mean_size": 5.4, "mean_absolute_difference_in_changes_between_members_as_percent_of_their_mean_size": 5.2}, "B2GP-PLYP-D3(BJ) against ωB97M-V": {"on_each_member's_sign": {"agree": 3, "disagree": 0}, "on_each_pair's_order": {"agree": 3, "disagree": 0}, "mean_difference": 0.0467, "mean_absolute_difference_as_percent_of_the_mean_size": 1.4, "mean_absolute_difference_in_changes_between_members_as_percent_of_their_mean_size": 4.5}, "CCSD(T) against ωB97M-V": {"on_each_member's_sign": {"agree": 3, "disagree": 0}, "on_each_pair's_order": {"agree": 3, "disagree": 0}, "mean_difference": -0.153, "mean_absolute_difference_as_percent_of_the_mean_size": 4.5, "mean_absolute_difference_in_changes_between_members_as_percent_of_their_mean_size": 4.5}}}]}